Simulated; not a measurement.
{"formula": "Nb2VS6", "space_group": "C2/m", "property": "altermagnetism and spin splitting", "method": {"name": "r²SCAN+rVV10", "program": "dft", "known_error": "Its classing of a given order agreed with a second analysis for all 137 antiferromagnets in our tests, so it is as sure as the calculated order and structure."}, "notes": ["The remaining notes are on the crystal's structure and ground state.", "Without a U, r²SCAN+rVV10 can turn an insulating sulfide or selenide with moments into a metal, as r²SCAN did GaV₄S₈ in our tests, though most such metals had no gap in HSE06 either.", "r²SCAN+rVV10 can give a metal moments that are too large, or that the real one lacks, and can choose the wrong order."], "caution": "The crystal's structure or ground state is in some doubt; see the notes after the results.", "structure": {"cell": {"a": 15.569, "b": 3.387, "c": 7.136, "beta": 107.96}, "sites": [["Nb", "4i", 0.348, 0, 0.6816], ["V", "2a", 0, 0, 0], ["S", "4i", 0.1629, 0, 0.0793], ["S", "4i", 0.1706, 0, 0.5792], ["S", "4i", 0.505, 0, 0.7571]], "relaxed_in": "r²SCAN+rVV10", "starting_structure": "a calculated one from the Alexandria database"}, "values": {"is_altermagnet": false, "largest_spin_moment_within_a_sphere_μB": 1.61}, "ground_state": {"method": "r²SCAN+rVV10", "program": "dft", "energy_above_hull_meV_per_atom": 52, "magnetic_order": "antiferromagnetic"}, "notes_on_the_results": {"notes": ["In the calculated order, spins are opposed in all of the V–V pairs at 3.39 Å. The real crystal's pattern can be another.", "It isn't an altermagnet, since a translation takes one spin's atoms to the other's, which makes the two spins' bands the same at every k-point. None of the orders that were searched is one.", "The remaining notes are on the crystal's structure and ground state.", "In its magnetic order, a distortion shifts atoms by up to 0.02 Å, which is averaged out in the structure that is given."]}}